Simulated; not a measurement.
{"formula": "AgMg3(CO3)4", "space_group": "C2", "property": "band gap and magnetic moments under pressure", "method": {"name": "r²SCAN, from cells of slightly less and more volume with the shape and atoms relaxed, at 0 K", "program": "dft", "known_error": "In our tests of r²SCAN on nine mostly stiff crystals without moments, the gap's dE/d ln V was on average 1.0 eV from the measured one and its dE/dP 7 meV per GPa, though a soft crystal's error per GPa can be many times that, and those tests say nothing of a magnet's slopes."}, "notes": ["The remaining notes are on the crystal's structure and ground state.", "r²SCAN can choose the wrong magnetic order, or give one to a crystal that really has none."], "caution": "Some of these results are doubtful; see the notes after them.", "structure": {"cell": {"a": 7.504, "b": 9.54, "c": 6.069, "beta": 111.6}, "sites": [["Ag", "2a", 0, 0, 0], ["Mg", "2a", 0, 0.4223, 0], ["Mg", "4c", 0.227, 0.7393, 0.5423], ["C", "2b", 0, 0.0073, 0.5], ["C", "2b", 0, 0.4666, 0.5], ["C", "4c", 0.229, 0.697, 0.0447], ["O", "2b", 0, 0.6012, 0.5], ["O", "2b", 0, 0.8742, 0.5], ["O", "4c", 0.0676, 0.3993, 0.3648], ["O", "4c", 0.0816, 0.0755, 0.3805], ["O", "4c", 0.1783, 0.7609, 0.194], ["O", "4c", 0.2044, 0.2629, 0.0923], ["O", "4c", 0.2171, 0.561, 0.0286]], "relaxed_in": "r²SCAN", "starting_structure": "a calculated one from the Alexandria database"}, "values": {"gap_slope_with_pressure_meV_per_GPa": 9.7, "gap_slope_with_log_volume_eV": -0.96, "least_direct_gap_slope_with_log_volume_eV": -1.05, "log_moment_slope_with_log_volume": -0.05, "hydrostatic_bulk_modulus_GPa": 98.5}, "ground_state": {"method": "r²SCAN", "program": "dft", "energy_above_hull_meV_per_atom": 22, "band_gap_eV": 0.51, "magnetic_order": "antiferromagnetic", "kind_of_order_is_decided_in_this_method": false}, "notes_on_the_results": {"notes": ["With 2% less and more volume (steps of 0.02 in ln V), and the shape and atoms relaxed, in the same magnetic order, the pressure changes by +2.07 and −1.87 GPa, which is a bulk modulus of 98.5 GPa. Each 1% of volume changes a by 0.35%, b by 0.25% and c by 0.25%, and the angles too.", "The r²SCAN gap changes by +19 meV when squeezed and by −19 meV when stretched, so dE/d ln V is −0.96 eV and dE/dP is 9.7 meV per GPa.", "The least direct gap changes by +21 meV when squeezed and by −21 meV when stretched, so its dE/d ln V is −1.05 eV and its dE/dP is 10.6 meV per GPa.", "The integral of the spin density's size, which is 0.05 μB per atom, changes by +0.11% when squeezed and by −0.11% when stretched, so d ln m/d ln V is −0.05.", "A slope of under 1 eV in the volume is within the method's error, so even its sign is unsure.", "The remaining notes are on the crystal's structure and ground state.", "The crystal's relaxation began in space group R32 with 20 atoms in the primitive cell, and didn't keep that symmetry.", "The magnetic order is undecided, since the states that were compared may fill their orbitals differently.", "Against the structure on which the magnetic orders were first compared, the lowest one's relaxation shifts atoms by up to 0.26 Å.", "Without a U, the gap in r²SCAN of a compound with moments on an open d shell can be several times too narrow."]}, "run_times": {"this_property": ["r²SCAN relaxation in a fixed cell, 9 runs (40 atoms, 108 k-points, spin-polarised): from 64 s (2 steps) to 3.5 min (5 steps) on 16 vCPUs, summing to 19 min.", "r²SCAN single point with band energies, 3 runs (40 atoms, 108 k-points, spin-polarised): from 60 s (bands at 64 k-points) to 69 s (bands at 39 k-points) on 16 vCPUs (AMD EPYC), summing to 3.2 min.", "Together these used 5.9 vCPU-hours."]}}